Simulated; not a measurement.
{"formula": "SiC", "space_group": "P6_3mc", "property": "point defect", "of": {"defect": "interstitial C"}, "method": {"name": "r²SCAN supercell at one k-point, searched from several starting structures in PBEsol, corrected for its size, and set against HSE06's band edges, with the energies of the states that are stable or nearly so from a larger supercell of 156 atoms", "program": "VASP 6.6.1, with our DFT code for the band edges and the permittivity, and pydefect 0.10.1 for the correction", "known_error": "This sort of defect wasn't checked systematically, but donors' levels deeper than 0.1 eV were 0.4 eV from measured ones on average, and anion vacancies' 0.6 eV; formation energies were 0.5 eV off for Schottky and Frenkel pairs, nearly all in halides, and a like calculation of neutral oxygen vacancies was 0.8 eV off; those tests had no larger supercell."}, "notes": ["Charges from +4 to −2 were calculated, in a supercell of 64 atoms whose images lie 9.6 Å apart. There, at one mean-value k-point, away from Γ, VASP relaxed 26 defect structures with PBEsol, and then, with r²SCAN, the best at each charge that the defect held. A relaxation stops, often at its first step in the second functional, once it is predicted to gain under 4 meV more in the first or 8 meV in the second, and that gain is counted. One that runs out of steps may have up to 50 meV left. The size correction (after Kumagai and Oba) uses a static permittivity of 9.6 to 10.7 by axis.", "The remaining notes are on the crystal's structure and ground state.", "The gap in r²SCAN is typically 20 to 30% too narrow, by our tests."], "caution": "Some of these results are doubtful; see the notes after them.", "values": {"host_band_gap_eV": 3.16, "stable_charges": [2, 1, 0, -1, -2], "transition_levels": [{"charges": "+2/+1", "above_valence_band_eV": 0.85, "below_conduction_band_eV": 2.31}, {"charges": "+1/0", "above_valence_band_eV": 1.48, "below_conduction_band_eV": 1.68}, {"charges": "0/-1", "above_valence_band_eV": 2.79, "below_conduction_band_eV": 0.38}, {"charges": "-1/-2", "above_valence_band_eV": 2.98, "below_conduction_band_eV": 0.18}], "formation_energy_with_fermi_level_at_valence_band_top_eV": {"+2": 4.01, "+1": 4.86, "0": 6.34, "-1": 9.12, "-2": 12.1}, "formation_energy_with_fermi_level_in_mid_gap_eV": 6.34, "growth_for_these_energies": {"favours_the_defect": "most", "chemical_potentials_from_elements_at_0_K_eV": {"C": 0.0}, "in_equilibrium_with": ["elemental C"]}, "opposite_growth": {"chemical_potentials_from_elements_at_0_K_eV": {"C": -0.59}, "in_equilibrium_with": ["elemental Si"], "adds_to_formation_energy_eV": 0.59}, "unpaired_electrons": {"+2": 0, "+1": 1, "0": 2, "-1": 1, "-2": 0}, "capture_of_a_carrier": {"charge_before": 1, "captures": "electron", "zero_phonon_line_eV": 1.68, "relaxation_energy_eV": 0.44, "mean_phonon_energy_meV": 117, "huang_rhys_factor": 3.7, "classical_barrier_to_nonradiative_capture_eV": 0.89, "emission_peak_if_radiative_eV": 1.25, "emission_width_at_300_K_eV": 0.54}}, "structure": {"cell": {"a": 3.075, "c": 5.048}, "sites": [["Si", "2b", "1/3", "2/3", 0], ["C", "2b", "1/3", "2/3", 0.3758]], "relaxed_in": "r²SCAN", "starting_structure": "a measured one from the Crystallography Open Database"}, "ground_state": {"method": "r²SCAN", "program": "our DFT code", "energy_above_hull_meV_per_atom": 0, "magnetic_order": "none"}, "notes_on_the_results": {"notes": ["Aligned by the mean electrostatic potential, HSE06's valence-band top lies 0.48 eV below r²SCAN's, and its conduction-band bottom 0.02 eV above r²SCAN's, whose gap is 2.66 eV with the supercell's settings. Unless it is said below, a deep level stays put while those edges move, so its depth changes by that edge's shift.", "With r²SCAN, VASP also relaxed the states that are stable or nearly so in a larger supercell, of 156 atoms whose images lie 12.2 Å apart, and corrected them likewise. That changed their energies by −0.12 eV at +2, −0.05 eV at +1, −0.01 eV at 0, +0.08 eV at −1 and +0.16 eV at −2. The results include those changes, while the structures, the relaxation that follows a capture and any other state's energy are the first cell's. Counting from the valence-band top, the first cell alone gave (+2/+1) at 0.78 eV; (+1/0) at 1.43 eV; (0/−1) at 2.70 eV; (−1/−2) at 2.90 eV.", "At a charge of +2, it has 1 C at 1.27 Å. At a charge of +1, with one unpaired electron and 49% of the atoms' spin on one C, it has 1 C at 1.31 Å. At a charge of 0, with two unpaired electrons and 68% of the atoms' spin on two C, it has 1 C at 1.36 Å. At a charge of −1, with one unpaired electron and 63% of the atoms' spin on two C, it has 1 C at 1.44 Å, and one C atom has moved 0.8 Å away from it. At a charge of −2, it has 1 C at 1.51 Å and 1 Si at 1.72 Å, and one C atom has moved 0.8 Å away from it.", "At a charge of +1 the defect can capture an electron from the conduction-band bottom, which frees 1.68 eV. The atoms then move, by 0.8 amu^½ Å in mass-weighted distance, and give 0.44 eV to phonons, so the emission peaks at 1.25 eV. Of that relaxation, 0.11 eV is the correction for the cell's size, mostly for the ions' polarisation beyond it. The motion and its forces are only those within the cell. By the forces that set off that motion, the phonons' mean energy is 117 meV, and so the Huang–Rhys factor is 3.7. That makes the band 0.53 eV wide at half its height in the cold, and 0.54 eV at 300 K. The two states' parabolas cross 0.89 eV up, which is the classical barrier to capture without light. Any error in HSE06's gap passes into these energies. Stiff modes rule the phonons' mean energy, so the Huang–Rhys factor is a lower bound. In our tests in GaN, this method's emission peaks were 0.15 to 0.9 eV too low.", "That near the conduction-band bottom, and at so high a charge, (−1/−2) may not lie in the gap at all, given the error of the correction for the cell's size.", "With the Fermi level at the valence-band top, the formation energy is 5.76 eV at a charge of +4 and 5.44 eV at +3. By these runs those charges are never stable, and in a larger cell the defect may not keep them.", "The charge −1 is stable by only 0.10 eV, which is within this method's error, so it may not be stable at all. Each charge's spin was chosen in PBEsol, at a k-point that splits degenerate levels, so a higher one may be the true one. Only the nearest neighbours are listed, so longer bonds may be left out. HSE06 often makes so wide a gap too narrow, by a few tenths of an eV or, in the widest, by over 2 eV, so levels may lie further from one edge or both than is given, and one just inside the true gap may be missed. The edges' error also passes into the formation energies of charged states, and of those with a shallow or localised carrier.", "Another form of this crystal is 4 meV per atom lower, so this one may be unstable to a distortion that this supercell can't hold.", "The remaining notes are on the crystal's structure and ground state.", "Another structure of this formula is level with the crystal within the error of its estimate. The estimate rests on a stored DFT result in VASP's r²SCAN, shifted by a fit to the scale of our DFT code's r²SCAN. Only the shift depends on a structure that a learned potential relaxed."]}, "run_times": {"this_property": ["Our DFT code, r²SCAN single point (4 atoms, 320 k-points): 3 s on 4 vCPUs (AMD EPYC).", "Our DFT code, HSE06 single point with band energies (4 atoms, 320 k-points, bands at 1 k-point): 7 s on 16 vCPUs (AMD EPYC).", "Our DFT code, r²SCAN single point with band energies (4 atoms, 600 k-points, bands at 4 k-points): 3 s on 4 vCPUs (AMD EPYC).", "Our DFT code, r²SCAN DFPT Γ-point phonons, permittivity and Born charges with their ground state (4 atoms, 320 k-points, 320-point k-mesh for the density and further k-points of its own for the field's response): 12 s on 4 vCPUs (AMD EPYC).", "pydefect, finite-size charge corrections, 31 runs: 2 to 3 s each on 4 vCPUs (AMD EPYC), summing to 66 s.", "Its runs, timed or not, include those on the perfect crystal, and any on an element, but not those behind its hull of competing phases."]}}